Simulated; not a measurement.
{"title": "HF breaking the Si–Si dimer bond of (*Si)₂(*SiCl)SiCl, on Si(100)-(2×1), with one Cl on each dimer atom", "sort": "cleavage of a dimer bond", "process": "chemical etching, by neutral molecules or atoms in a vacuum, with no ions, light or solvent", "equation": "(*Si)₂(*SiCl)SiCl + HF(g) → (*Si)₂SiClF + *SiHCl", "notation": "A star marks an atom that is bound to the rest of the solid, a dot a dangling bond, and (g) one molecule or atom in the gas.", "surface": "Si(100)-(2×1), with one Cl on each dimer atom.", "molecules": ["HF, hydrogen fluoride"], "series": [{"series": "A molecule breaks one of a surface atom's bonds (the proton's relay: none; the surface: Si(100)-(2×1), with one Cl on each dimer atom; the site: 1; the bond: to *SiCl (a dimer bond); the atom's end groups: Cl; the atom's bonds to the solid: 3)", "what_changes": "the etchant", "here": "HF"}, {"series": "A molecule breaks one of a surface atom's bonds (the etchant: HF; the proton's relay: none; the atom's end groups: Cl; the atom's bonds to the solid: 3; the kind of bond: one to the solid)", "what_changes": "the surface and its site, and where an atom has unlike bonds the one that breaks", "here": "Si(100)-(2×1), with one Cl on each dimer atom; site 1; (*Si)₂(*SiCl)SiCl; bond to *SiCl (a dimer bond)"}, {"series": "A molecule breaks one of a surface atom's bonds (the etchant: HF; the proton's relay: none; the surface: Si(100)-(2×1), with one Cl on each dimer atom; the site: 1; the atom's end groups at first: Cl; the kind of bond: one to the solid; the earlier steps' gas: Cl₂)", "what_changes": "the number of earlier steps on that atom", "here": "0, (*Si)₂(*SiCl)SiCl, bond to *SiCl (a dimer bond)"}], "method": {"slab": "The slab was cut from the bulk crystal, with 7 atomic layers and an H-capped back. The lowest 2 layers and their H are held. For this record DFT relaxed all but the 32 held atoms of the slab's 80 (Si₅₆H₁₆Cl₈), in a periodic cell of 10.87 by 10.87 Å at 90° (1.18 nm²) that is 27.5 Å high. The cell's sides and the held atoms' places were set beforehand, with our DFT code, another plane-wave PAW code.", "dft": "Plane-wave PAW DFT in VASP 6.6.1, with a cutoff of 500 eV, a 2×2 mesh of k-points shifted from Γ by 0.5 and 0.5 of a step, Gaussian smearing of 0.01 eV and a dipole correction. Each gas is one molecule in a box, at the same cutoff. The PAW datasets are VASP's Cl_h, F_GW_new, H_GW and Si, whose projectors are applied in real space on slabs. Structures were converged on r²SCAN+rVV10's own forces, to 0.03 eV/Å unless a doubt says otherwise, by our optimiser, in which a learned potential only chooses the next point. A few later relaxations took BFGS steps instead. Each energy is then a single point from a fresh start, with its total moment held at a whole number. Where a closed shell on a slab had orbitals that polarise easily, or a narrow gap, a start with opposed moments was tried too, and a triplet if that won, if the gap was narrow or, in r²SCAN+rVV10, if one atom had filled and empty levels close together. A molecule with a small gap was tried at other total moments. Other methods began from r²SCAN+rVV10's moments, and on a slab kept an open shell's total. The lowest state is given, and that search can miss a lower one. The values in HSE06-D3(BJ), rev-vdW-DF2 and RPBE are such single points on r²SCAN+rVV10's structures, and not those methods' own minima or saddles. RPBE has no dispersion term, so can put a state that dispersion binds, as it does a large adsorbed molecule, far too high. Short launches in RPBE start each run, seed its spins, and print the charges of r²SCAN+rVV10's orbitals, which they then hold still. Their energies and forces, of which VASP can warn, aren't used. HSE06's exact exchange is on VASP's coarser grid (PRECFOCK = Fast), which by an estimate puts about 1% of such cases off by 0.02 to 0.05 eV, or over 10% of a small value.", "search": "Paths were searched with the potential PET-MAD (PET-MAD-S 1.6, learned from r²SCAN without spin), with D3(BJ) added. From 1 choice of reacting atoms it relaxed 101 poses with the bonds half made, tried to climb from 7 of them to saddles, and drove the bonds from 10 other starts, and found 12 paths, repeats included. 3 of the lowest paths were then tried in DFT. The record gives one that runs downhill from the gas if there is one, and otherwise the lowest, preferring those without side reactions. Each saddle has a negative curvature in DFT, and was followed down on both sides. A lower path, or another reaction altogether, may exist. Any barrier between the gas and the path's start wasn't searched for in DFT. Beside those counts, a second search from 27 new starts, with another learned potential, offered DFT one further path. The lowest product was also sought by a second search, from new starts.", "clusters": "A value “on a cluster” is the slab's in HSE06-D3(BJ), plus the named method's less HSE06-D3(BJ)'s on H13Cl2FSi9, which is cut from each structure around the reacting atoms, with H on its 12 cut bonds. A gas is its own cluster. Those runs are PySCF's, all-electron and scalar-relativistic (X2C), with density fitting and no counterpoise correction. The functionals are in x2c-TZVPPall with added diffuse functions, and the VV10 and rVV10 terms are evaluated on densities that were converged without them. Whatever the cluster leaves out, such as most of a molecule's binding by dispersion, stays the hybrid's. As a test of the cut, the change from r²SCAN+rVV10 to HSE06-D3(BJ) in the barrier differs by 0.01 eV between cluster and slab, or 1% of that value. In six steps of deposition, ωB97M-V's values on a cluster lay a mean 0.07 eV (6%) from its values on the whole slab in our DFT code, mostly binding more, and 0.19 eV (25%) for one adsorption.", "zero_point_terms": "They are harmonic, from the vibrations of 10 atoms at and around the reacting bonds, with all the others held. DFT's are from central differences of 0.03 Å, which soften the turning of an X–H, so that a free H₂'s or HF's reads up to about 200i cm⁻¹. "}, "known_errors": ["Where 17 saddles from the same search were set against experiments, mostly for small molecules on silicon and metals, r²SCAN+rVV10's energy from the gas was off by 0.38 eV on average (70% of their mean size), and too low in 16. Against seven measured activation energies of eliminations from silanes, halodisilanes and germanes in the gas, r²SCAN+rVV10 with zero-point terms was off by 0.18 eV on average (8%), and missed our mark on the changes between like reactions (0.28 eV off, or about 100% of their mean size). On those molecules ωB97M-V (7%) and CCSD(T) (5%) met our marks. The highest step of one atom's removal didn't predict the measured activation energies of eight whole etches of Si and SiO₂, and missed our mark. Three of those, all by halogens or their atoms, had a stage for which no path to a stable product was found, and the other five were off by 0.8 eV on average (about 80%). These checks, and any counts of repeated searches, are from calculations in our DFT code, another code. The quickest 26 of 28 steps that were searched afresh in both codes had the same sort of outcome, though in one a search found only a part of the path. Their r²SCAN+rVV10 barriers and other energies differed by a mean 0.018 eV (under 2%), and by at most 0.05 eV but for two reaction energies (0.13 and 0.28 eV), whose searches probably found different products. The other 2 weren't compared.", "In a random 44 steps with a whole barrier, a harder search from another seed moved that by a mean 0.04 eV (3%), and lowered no highest saddle by over 0.05 eV, but in two it found only a barrier 0.3 or 0.5 eV (5 or 48%) higher. Of eight with a partial or stray path, it lowered one by 1.05 eV (75% of those barriers' mean). Of 11 with no barrier, it gave a saddle in one. ", "Energies are electronic ones, extrapolated to no smearing, with no zero-point, thermal or entropy terms and no spin–orbit coupling. They hold for this slab and coverage, and the slab's size wasn't varied for this case."], "reacting_bonds": {"mechanism_searched": "The reacting Si atom gains F, and the Si atom from which it parts gains H.", "site_and_mechanism": "directly", "bonds_to_form": ["Si49–F81", "Si52–H82"], "bonds_to_break": ["F81–H82", "Si49–Si52"]}, "outcome": "One saddle was found on the path.", "values": [{"quantity": "barrier", "definition": "The energy of the saddle less that of the adsorbed complex. The path itself starts 0.05 eV above the latter, and no barrier between those two was calculated.", "eV": {"r²SCAN+rVV10": 1.65, "HSE06-D3(BJ)": 1.79, "rev-vdW-DF2": 1.57, "RPBE": 2.05, "ωB97M-V on a cluster": 1.79}, "agreement": "The slab's 3 methods with dispersion span 0.22 eV, or 13% of r²SCAN+rVV10's value.", "zero_point_term_to_add_eV": {"r²SCAN+rVV10": -0.08}}, {"quantity": "saddle's energy from the gas", "definition": "The energy of the saddle less that of the reactants apart. It's negative where the saddle lies below the gas's level.", "eV": {"r²SCAN+rVV10": 1.48, "HSE06-D3(BJ)": 1.66, "rev-vdW-DF2": 1.43, "RPBE": 2.07, "ωB97M-V on a cluster": 1.66}, "agreement": "The slab's 3 methods with dispersion agree on the sign, and span 0.23 eV, or 16% of r²SCAN+rVV10's value. RPBE, without dispersion, has the same sign as r²SCAN+rVV10.", "zero_point_term_to_add_eV": {"r²SCAN+rVV10": -0.05}}, {"quantity": "reverse barrier", "definition": "The energy of the saddle less that of the path's end.", "eV": {"r²SCAN+rVV10": 2.09, "HSE06-D3(BJ)": 2.08, "rev-vdW-DF2": 1.9, "RPBE": 1.85, "ωB97M-V on a cluster": 2.29}, "agreement": "The slab's 3 methods with dispersion span 0.19 eV, or 9% of r²SCAN+rVV10's value.", "zero_point_term_to_add_eV": {"r²SCAN+rVV10": -0.09}}, {"quantity": "adsorption energy"}, {"quantity": "reaction energy", "definition": "The energy of the path's end less that of the reactants apart. It's negative where the step releases energy. The product is the minimum in which this path ends, and may not be the lowest.", "eV": {"r²SCAN+rVV10": -0.61, "HSE06-D3(BJ)": -0.42, "rev-vdW-DF2": -0.47, "RPBE": 0.21, "ωB97M-V on a cluster": -0.63}, "agreement": "The slab's 3 methods with dispersion agree on the sign, and span 0.19 eV, or 31% of r²SCAN+rVV10's value. RPBE, without dispersion, has the opposite sign to r²SCAN+rVV10.", "zero_point_term_to_add_eV": {"r²SCAN+rVV10": 0.04}}, {"quantity": "reaction energy to the lowest product found", "definition": "The same equation's energy, to the lowest product found, which was built from another form of it by exchanging the places of unlike groups on one or two atoms, and relaxed by DFT. No path to that product was calculated. This case's series take this value. Its route or site: directly. In it Si49 is bonded to F81, Cl73, Si48 and Si41; Si52 is bonded to H82, Cl76, Si43 and Si44; F81 is bonded to Si49; H82 is bonded to Si52.", "eV": {"r²SCAN+rVV10": -1.05, "HSE06-D3(BJ)": -0.84, "rev-vdW-DF2": -0.89, "RPBE": -0.32}, "agreement": "The slab's 3 methods with dispersion agree on the sign, and span 0.21 eV, or 20% of r²SCAN+rVV10's value. RPBE, without dispersion, has the same sign as r²SCAN+rVV10."}], "states": {"about": "All of these are r²SCAN+rVV10's, unless a key names another method. An atom's number is its place in the cell, and a bonded neighbour is any atom within about 1.3 times the sum of the covalent radii, which at a saddle can be a mere contact. Energies count from the surface before the step, with any arriving gas far away. An imaginary wavenumber is from DFT's curvature along a direction that the optimiser's model gave, so its size is roughly a lower limit. Stiff vibrations are the harmonic ones above 1300 cm⁻¹, of the atoms around the reacting bonds alone. A slab's gap and edges are those of the whole thin slab at its k-points, surface states and underside included, so they aren't the material's own. Those points omit Γ, so they can overstate even the slab's gap, and serve only to compare states. Where a molecule has no bound empty level, its LUMO is a state of its box. The dipole is the whole cell's, and is positive where its positive end is on top. Bader's charges are left out where their basins were doubtful, and on a slab with covalent bonds between like atoms, where their signs can mislead. Hirshfeld's are on another scale, and are usually several times smaller. ", "in_order": [{"state": "the surface before the step", "is": "a minimum", "lengths_Å": {"Si49–Si52": 2.42}, "bonded_neighbours_Å": {"Si49": "Cl73 2.06, Si41 2.35, Si48 2.35, Si52 2.42", "Si52": "Cl76 2.06, Si44 2.35, Si43 2.35, Si49 2.42"}, "hirshfeld_charges_e": {"Si49": 0.1, "Si52": 0.1}, "gap_eV": {"r²SCAN+rVV10": 1.51, "HSE06-D3(BJ)": 1.95}, "band_edges_from_the_vacuum_eV": {"r²SCAN+rVV10": {"highest_filled": -6.21, "lowest_empty": -4.71}, "HSE06-D3(BJ)": {"highest_filled": -6.55, "lowest_empty": -4.6}}, "dipole_e_Å": -0.65}, {"state": "the arriving gas", "is": "a molecule of HF", "lengths_Å": {"F81–H82": 0.92}, "stiff_vibrations_per_cm": [4055], "bonded_neighbours_Å": {"F81": "H82 0.92", "H82": "F81 0.92"}, "hirshfeld_charges_e": {"F81": -0.22, "H82": 0.22}, "homo_lumo_gap_eV": {"r²SCAN+rVV10": 9.72, "HSE06-D3(BJ)": 10.73}}, {"state": "the adsorbed complex", "is": "a minimum off the path, the lowest that was found with the gas whole, which may lie at another site", "lengths_Å": {"F81–H82": 0.93, "H82–Cl76": 2.34, "F81–Cl76": 3.27}, "stiff_vibrations_per_cm": [3890], "bonded_neighbours_Å": {"Cl76": "Si52 2.08", "F81": "H82 0.93", "H82": "F81 0.93"}, "hirshfeld_charges_e": {"Cl76": -0.06, "F81": -0.23, "H82": 0.13}, "gap_eV": {"r²SCAN+rVV10": 1.51, "HSE06-D3(BJ)": 1.95}, "dipole_e_Å": -0.88}, {"state": "the path's start", "is": "a minimum", "energy_eV": -0.12, "lengths_Å": {"Si49–F81": 3.3, "Si52–H82": 2.95, "F81–H82": 0.94, "Si49–Si52": 2.43}}, {"state": "the saddle", "is": "a saddle", "energy_eV": 1.48, "lengths_Å": {"Si49–F81": 1.89, "Si52–H82": 1.92, "F81–H82": 1.06, "Si49–Si52": 2.9}, "angles_deg": {"H82–F81–Si49": 83, "Si52–Si49–F81": 72, "F81–H82–Si52": 160, "Si49–Si52–H82": 45}, "imaginary_wavenumber_per_cm": 688, "stiff_vibrations_per_cm": [1888], "bonded_neighbours_Å": {"Si49": "F81 1.89, Cl73 2.11, Si48 2.34, Si41 2.35, Si52 2.90", "Si52": "Cl76 2.10, Si44 2.34, Si43 2.34, Si49 2.90", "F81": "H82 1.06, Si49 1.89", "H82": "F81 1.06"}, "hirshfeld_charges_e": {"Si49": 0.18, "Si52": 0.06, "F81": -0.07, "H82": 0.08}, "gap_eV": {"r²SCAN+rVV10": 1.53, "HSE06-D3(BJ)": 1.98}, "dipole_e_Å": -0.61}, {"state": "the path's end", "is": "a minimum", "energy_eV": -0.61, "lengths_Å": {"Si49–F81": 1.6, "Si52–H82": 1.5, "F81–H82": 2.17, "Si49–Si52": 3.45}, "stiff_vibrations_per_cm": [2067], "bonded_neighbours_Å": {"Si49": "F81 1.60, Cl73 2.06, Si41 2.36, Si48 2.36", "Si52": "H82 1.50, Cl76 2.03, Si43 2.33, Si44 2.33", "F81": "Si49 1.60", "H82": "Si52 1.50"}, "hirshfeld_charges_e": {"Si49": 0.24, "Si52": 0.16, "F81": -0.18, "H82": -0.1}, "gap_eV": {"r²SCAN+rVV10": 1.53, "HSE06-D3(BJ)": 1.98}, "dipole_e_Å": -0.68}]}, "structures": {"about": "Positions in Å of the reacting groups and the atoms that hold them, with the vacuum along +z. The minima and saddles are r²SCAN+rVV10's. The slab is periodic in its plane, so two bonded atoms may be printed a cell apart.", "the path's start": "Si41 4.15 6.73 13.70; Si43 4.00 1.43 13.75; Si44 6.74 4.15 13.70; Si48 1.42 4.01 13.76; Si49 3.22 4.97 14.95; Si52 4.94 3.25 14.92; Cl73 2.73 5.70 16.81; Cl76 5.60 2.74 16.84; F81 2.65 2.70 17.27; H82 3.57 2.60 17.45", "the saddle": "Si41 4.18 6.72 13.70; Si43 4.01 1.41 13.70; Si44 6.75 4.14 13.70; Si48 1.43 3.97 13.70; Si49 2.96 5.19 14.99; Si52 5.01 3.14 14.90; Cl73 1.62 6.55 15.90; Cl76 5.73 2.42 16.74; F81 3.37 4.72 16.78; H82 4.05 4.06 16.29", "the path's end": "Si41 4.14 6.73 13.75; Si43 4.02 1.32 13.68; Si44 6.83 4.14 13.68; Si48 1.42 4.02 13.75; Si49 2.76 5.39 15.12; Si52 5.20 2.96 14.84; Cl73 1.44 6.73 15.96; Cl76 5.50 2.65 16.82; F81 3.33 4.82 16.51; H82 4.14 4.01 14.67"}, "run_times": ["search for the step's paths with the learned potential PET-MAD and D3(BJ) (82 atoms): 1,533 s on 16 vCPUs (AMD EPYC).", "starts for a second search with the learned potential PET-MAD and D3(BJ) (82 atoms): 329 s on 8 vCPUs (AMD EPYC).", "searches for saddles and their ends with a learned potential, and not DFT (82 atoms): 33 s on one shared H100.", "single points on a second search's paths with the learned potential PET-MAD and D3(BJ) (82 atoms): 26 s on 4 vCPUs (Intel Xeon).", "search for the lowest product with the learned potential PET-MAD and D3(BJ) (82 atoms): 252 s on 16 vCPUs (AMD EPYC).", "first guesses at the step's saddles with the learned potential PET-MAD and D3(BJ) (82 atoms): 393 s on 16 vCPUs (AMD EPYC).", "relaxations with a learned potential, and not DFT (82 atoms): 39 s on one shared H100.", "checks of the proposed structures with the learned potential PET-MAD and D3(BJ) (82 atoms): 12 s on 8 vCPUs (Intel Xeon).", "single points of a molecule or a capped cluster in HSE06-D3(BJ), ωB97M-V, r²SCAN+rVV10, in a triple-zeta basis, in PySCF, 4 runs (23 to 25 atoms): 258 to 410 s each on 16 vCPUs (AMD EPYC).", "single points of a molecule or a capped cluster in HSE06-D3(BJ), ωB97M-V, r²SCAN+rVV10, in a triple-zeta basis, in PySCF (2 atoms): 10 s on 8 vCPUs (AMD EPYC)."]}